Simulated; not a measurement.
{"material": "amorphous Ta₁O₂.₁₄N₀.₂₄ on InAs", "family": "amorphous insulators on silicon, germanium and other cubic channels", "design": {"channel": "InAs", "host": "Ta", "guest": null, "share": 0.5, "nitrogen": 0.1}, "what": "one periodic stack of amorphous Ta₁O₂.₁₄N₀.₂₄ and InAs(001), with two interfaces", "formula": "In48Ta44As40N12O104", "method": "A stack is periodic, with two abrupt interfaces on InAs(001), and has no native oxide, interlayer, hydrogen or fixed charge. Both of the channel's faces end in In. The insulator has just enough extra anions to take the electrons of the faces' cut bonds. The insulator was melted and quenched between the faces by the learned potential PET-MAD, with every mass set to 25 u, under restraints that keep the channel whole, its back bonds free of anions, the anions apart and the film unpolarised. Then r²SCAN relaxed it for up to about eight steps at one k-point, with the channel's inner planes held, and lined up the two sides by the potentials at their atoms. The insulator's edges are medians over 6 cells of the glass alone, which PET-MAD quenched and r²SCAN relaxed. They are from PBE0 with 1/ε∞ of exact exchange, in one snapshot of PET-MAD's zero-point and 300 K vibrations. The channel's edges are HSE06's at r²SCAN's lattice, with the valence edge raised as spin–orbit coupling raises r²SCAN's. The code is our DFT code, but for the channel's lattice and spin–orbit shift and the glass's ε∞, which are VASP's.", "check_against_measurements": {"summary": "This method failed its check, against internal photoemission from one group on 12 channels and photoemission from seven groups on silicon. Between channels, a change in the insulator's conduction edge over the channel's valence edge was 0.68 eV off (root mean square), where 0.5 was allowed and predicting no change gives 0.70. A change of insulator was 0.69 eV off for electrons, against 0.64, and 0.87 for holes, against 0.92. Without silica, both were about twice as far off as predicting no change. Against internal photoemission, the conduction edges of insulators other than silica lay 0.5 eV too low on silicon, on average, and 0.5 eV too high on germanium. Barriers for holes were 0.7 eV too high on average, and Al₂O₃'s and HfO₂'s on silicon 0.9 to 2.3 eV too high. Nine of the alloy channels weren't compared, SiGe among them. The channel's gap, which the barrier for electrons subtracts, is unchecked, as are the density, the permittivity and the bonds.", "properties": {}}, "caveats": ["The potential feels no long-range field, and it sets where the ions near the interface end up, and so the interface's dipole. Melting eight pairs again in r²SCAN moved their mean barriers by up to 0.7 eV, and the standard errors leave that out.", "A stack has a gap if r²SCAN gives it over 0.3 eV at its one k-point. The others are averaged in, and the mean is unsound if they are the majority.", "By our own rule, a cell is partly crystallised if its cations' strongest Bragg peak is over half a perfect crystal's. Glassy ones have 0.15 to 0.4 of it, and some lie between.", "The hybrid's gaps of these glasses can miss those of real films by about 2 eV either way. Silica's is 9.9 eV against a measured 8.9 (Afanas'ev and Stesmans, 2000)."], "this_stack": {"electron_barrier_ev": 2.596, "hole_barrier_ev": 1.949, "r2scan_gap_at_one_k_point_ev": 1.27}, "mean_of_all_stacks": {"electron_barrier_ev": 2.483, "hole_barrier_ev": 2.064, "percent_with_a_gap": 100.0}, "partly_crystallised": false, "strongest_bragg_peak_of_the_cations": 0.245, "mean_atom_of_the_channel_faces": {"bonds_to_insulator_anions": 2.375, "bonds_to_insulator_cations": 0.188, "bonds_along_the_face": 0.0, "share_with_under_four_bonds": 0.0}, "largest_force_left_ev_angstrom": 0.105, "quench_ps": 13.8, "structure_from_learned_potential": {"lattice_angstrom": [[12.219, 0.0, 0.0], [0.0, 12.219, 0.0], [0.0, 0.0, 33.754]], "sites_fractional": [["In", 0.0107, 0.0154, 0.4533], ["In", 0.2645, 0.2905, 0.4569], ["In", 0.9935, 0.5214, 0.4583], ["In", 0.2917, 0.7986, 0.4427], ["In", 0.4845, 0.0163, 0.4429], ["In", 0.7149, 0.2268, 0.4538], ["In", 0.5217, 0.5133, 0.4617], ["In", 0.708, 0.7389, 0.447], ["As", 0.118, 0.3906, 0.4108], ["As", 0.3574, 0.147, 0.4033], ["As", 0.1283, 0.8897, 0.4045], ["As", 0.3811, 0.623, 0.4118], ["As", 0.6281, 0.3835, 0.4089], ["As", 0.8656, 0.1238, 0.411], ["As", 0.6133, 0.8848, 0.4014], ["As", 0.8679, 0.6354, 0.4087], ["In", 0.9994, 0.2538, 0.3642], ["In", 0.2546, 0.0078, 0.3591], ["In", 0.0007, 0.7532, 0.3627], ["In", 0.2509, 0.5039, 0.3631], ["In", 0.5027, 0.2566, 0.3625], ["In", 0.7508, 1.0, 0.3604], ["In", 0.4965, 0.7461, 0.3607], ["In", 0.7539, 0.5024, 0.3622], ["As", 0.125, 0.125, 0.3167], ["As", 0.375, 0.375, 0.3167], ["As", 0.125, 0.625, 0.3167], ["As", 0.375, 0.875, 0.3167], ["As", 0.625, 0.125, 0.3167], ["As", 0.875, 0.375, 0.3167], ["As", 0.625, 0.625, 0.3167], ["As", 0.875, 0.875, 0.3167], ["In", 0.0, 0.0, 0.2715], ["In", 0.25, 0.25, 0.2715], ["In", 0.0, 0.5, 0.2715], ["In", 0.25, 0.75, 0.2715], ["In", 0.5, 0.0, 0.2715], ["In", 0.75, 0.25, 0.2715], ["In", 0.5, 0.5, 0.2715], ["In", 0.75, 0.75, 0.2715], ["As", 0.125, 0.375, 0.2262], ["As", 0.375, 0.125, 0.2262], ["As", 0.125, 0.875, 0.2262], ["As", 0.375, 0.625, 0.2262], ["As", 0.625, 0.375, 0.2262], ["As", 0.875, 0.125, 0.2262], ["As", 0.625, 0.875, 0.2262], ["As", 0.875, 0.625, 0.2262], ["In", 0.0, 0.25, 0.181], ["In", 0.25, 0.0, 0.181], ["In", 0.0, 0.75, 0.181], ["In", 0.25, 0.5, 0.181], ["In", 0.5, 0.25, 0.181], ["In", 0.75, 0.0, 0.181], ["In", 0.5, 0.75, 0.181], ["In", 0.75, 0.5, 0.181], ["As", 0.125, 0.125, 0.1357], ["As", 0.375, 0.375, 0.1357], ["As", 0.125, 0.625, 0.1357], ["As", 0.375, 0.875, 0.1357], ["As", 0.625, 0.125, 0.1357], ["As", 0.875, 0.375, 0.1357], ["As", 0.625, 0.625, 0.1357], ["As", 0.875, 0.875, 0.1357], ["In", 0.9979, 0.0058, 0.0908], ["In", 0.2439, 0.2572, 0.0877], ["In", 0.0157, 0.4875, 0.0889], ["In", 0.2401, 0.7555, 0.0898], ["In", 0.4936, 0.0071, 0.0919], ["In", 0.7475, 0.2549, 0.091], ["In", 0.494, 0.5049, 0.0896], ["In", 0.7406, 0.7563, 0.0932], ["As", 0.1197, 0.3628, 0.0331], ["As", 0.3714, 0.126, 0.0436], ["As", 0.1103, 0.8769, 0.045], ["As", 0.3597, 0.624, 0.042], ["As", 0.62, 0.3749, 0.0465], ["As", 0.8808, 0.1402, 0.0451], ["As", 0.6135, 0.8798, 0.0471], ["As", 0.8769, 0.6273, 0.0561], ["In", 0.9839, 0.2062, 0.9777], ["In", 0.2236, 0.0153, 0.0022], ["In", 0.9502, 0.7641, 0.004], ["In", 0.2814, 0.465, 0.9932], ["In", 0.5105, 0.2368, 0.9997], ["In", 0.7572, 0.0003, 0.009], ["In", 0.4514, 0.7914, 0.0064], ["In", 0.748, 0.5208, 0.0101], ["O", 0.6966, 0.3469, 0.7836], ["Ta", 0.5236, 0.8319, 0.8217], ["O", 0.1275, 0.0511, 0.808], ["O", 0.0873, 0.3852, 0.8941], ["O", 0.2249, 0.7998, 0.5024], ["Ta", 0.2383, 0.579, 0.6834], ["O", 0.4416, 0.2266, 0.5538], ["O", 0.4551, 0.8725, 0.6249], ["Ta", 0.875, 0.6239, 0.7562], ["O", 0.7274, 0.4493, 0.5604], ["O", 0.631, 0.3618, 0.8971], ["N", 0.8586, 0.8888, 0.9771], ["Ta", 0.0696, 0.2506, 0.5284], ["O", 0.4769, 0.3047, 0.6973], ["O", 0.4731, 0.7627, 0.9425], ["O", 0.9098, 0.3035, 0.9271], ["Ta", 0.0366, 0.9677, 0.8433], ["O", 0.0642, 0.6452, 0.8829], ["Ta", 0.9756, 0.189, 0.729], ["Ta", 0.8651, 0.934, 0.7549], ["Ta", 0.3583, 0.887, 0.5303], ["Ta", 0.1974, 0.3268, 0.731], ["O", 0.2335, 0.4772, 0.7286], ["Ta", 0.825, 0.5733, 0.5497], ["O", 0.8605, 0.6311, 0.9652], ["O", 0.7615, 0.4056, 0.9655], ["O", 0.2547, 0.2533, 0.7737], ["O", 0.8685, 0.4847, 0.7824], ["Ta", 0.7845, 0.2826, 0.5563], ["O", 0.6401, 0.9602, 0.6421], ["Ta", 0.2344, 0.4306, 0.8864], ["Ta", 0.3019, 0.1294, 0.5542], ["O", 0.4943, 0.9855, 0.916], ["O", 0.4956, 0.5316, 0.9237], ["Ta", 0.4757, 0.0572, 0.7702], ["O", 0.9612, 0.03, 0.7298], ["O", 0.249, 0.7139, 0.7986], ["O", 0.4249, 0.0085, 0.5608], ["O", 0.3452, 0.9054, 0.9741], ["O", 0.6985, 0.5524, 0.912], ["O", 0.8711, 0.4245, 0.6576], ["O", 0.2528, 0.5019, 0.9328], ["Ta", 0.2282, 0.0776, 0.7661], ["O", 0.9946, 0.8871, 0.4929], ["Ta", 0.5173, 0.4557, 0.6724], ["O", 0.3109, 0.6862, 0.6468], ["Ta", 0.6115, 0.3063, 0.7406], ["O", 0.0503, 0.1382, 0.4926], ["Ta", 0.6012, 0.0862, 0.9213], ["O", 0.0013, 0.3379, 0.8237], ["O", 0.2442, 0.7879, 0.9118], ["N", 0.363, 0.094, 0.7236], ["O", 0.8137, 0.719, 0.5315], ["N", 0.5502, 0.4301, 0.6195], ["O", 0.55, 0.1528, 0.4732], ["O", 0.9288, 0.7122, 0.648], ["O", 0.0575, 0.6516, 0.4907], ["O", 0.4552, 0.6119, 0.5839], ["O", 0.7649, 0.1212, 0.6467], ["O", 0.3906, 0.3926, 0.8747], ["Ta", 0.3936, 0.74, 0.6061], ["Ta", 0.1195, 0.6701, 0.8299], ["Ta", 0.6683, 0.0515, 0.6904], ["N", 0.0581, 0.1418, 0.8758], ["O", 0.8752, 0.9924, 0.861], ["N", 0.6991, 0.2016, 0.7119], ["O", 0.5536, 0.6973, 0.7972], ["Ta", 0.8312, 0.6541, 0.9137], ["O", 0.2805, 0.0065, 0.9022], ["Ta", 0.3838, 0.1811, 0.6792], ["O", 0.0469, 0.3374, 0.7331], ["O", 0.8241, 0.3077, 0.8597], ["O", 0.0448, 0.7793, 0.5706], ["Ta", 0.5721, 0.5094, 0.5731], ["O", 0.1443, 0.3565, 0.5007], ["N", 0.6797, 0.2779, 0.5127], ["O", 0.8725, 0.7809, 0.7491], ["O", 0.8794, 0.5148, 0.8914], ["N", 0.108, 0.8266, 0.8467], ["Ta", 0.9894, 0.8315, 0.6205], ["O", 0.5676, 0.9999, 0.7292], ["O", 0.4237, 0.352, 0.4709], ["Ta", 0.721, 0.993, 0.8457], ["O", 0.2972, 0.1753, 0.5026], ["Ta", 0.9567, 0.5545, 0.651], ["O", 0.5286, 0.2009, 0.7704], ["O", 0.6701, 0.8468, 0.8453], ["O", 0.3608, 0.1139, 0.6239], ["O", 0.7665, 0.0005, 0.7917], ["O", 0.4329, 0.8218, 0.8656], ["O", 0.259, 0.2759, 0.682], ["O", 0.6173, 0.6389, 0.4854], ["Ta", 0.1861, 0.1305, 0.9099], ["O", 0.7038, 0.8898, 0.5722], ["O", 0.5623, 0.992, 0.8144], ["O", 0.5245, 0.4377, 0.5262], ["O", 0.2063, 0.5335, 0.8455], ["N", 0.3943, 0.9053, 0.4761], ["O", 0.3676, 0.4935, 0.6687], ["O", 0.9637, 0.9178, 0.7989], ["O", 0.2132, 0.7054, 0.7166], ["Ta", 0.8505, 0.3412, 0.8026], ["Ta", 0.3666, 0.8794, 0.9171], ["O", 0.6438, 0.0988, 0.9756], ["O", 0.2368, 0.9938, 0.5409], ["O", 0.427, 0.8738, 0.7784], ["O", 0.6518, 0.1212, 0.8679], ["O", 0.0061, 0.649, 0.7945], ["Ta", 0.5609, 0.615, 0.7445], ["O", 0.9144, 0.2286, 0.6808], ["O", 0.5677, 0.6008, 0.6873], ["O", 0.9268, 0.5821, 0.7087], ["O", 0.7179, 0.6252, 0.7502], ["O", 0.0982, 0.8831, 0.6475], ["Ta", 0.8765, 0.9527, 0.9265], ["O", 0.0397, 0.9413, 0.9082], ["O", 0.2529, 0.264, 0.9004], ["O", 0.6795, 0.8561, 0.4913], ["N", 0.8824, 0.2193, 0.7714], ["N", 0.9315, 0.308, 0.5432], ["Ta", 0.0857, 0.7831, 0.9088], ["O", 0.7712, 0.9507, 0.7089], ["O", 0.1326, 0.1498, 0.7279], ["O", 0.8076, 0.1251, 0.5643], ["O", 0.3484, 0.0714, 0.8025], ["N", 0.1404, 0.1286, 0.9638], ["O", 0.0686, 0.7439, 0.9609], ["Ta", 0.7533, 0.0237, 0.6009], ["O", 0.7214, 0.9735, 0.9107], ["O", 0.6675, 0.6387, 0.5709], ["O", 0.5284, 0.1154, 0.6629], ["O", 0.1711, 0.2046, 0.5699], ["Ta", 0.3011, 0.7823, 0.7541], ["O", 0.7426, 0.2975, 0.6114], ["Ta", 0.779, 0.4038, 0.9116], ["O", 0.8919, 0.0932, 0.9437], ["Ta", 0.486, 0.3779, 0.9165], ["Ta", 0.6572, 0.7835, 0.5379], ["O", 0.513, 0.2164, 0.9321], ["O", 0.4178, 0.3698, 0.9697], ["O", 0.2323, 0.9229, 0.7503], ["Ta", 0.4995, 0.023, 0.6153], ["O", 0.8846, 0.5122, 0.5052], ["O", 0.4242, 0.6935, 0.736], ["O", 0.2894, 0.7869, 0.5718], ["O", 0.6704, 0.3947, 0.6912], ["Ta", 0.9871, 0.2826, 0.8754], ["O", 0.6208, 0.6291, 0.9893], ["O", 0.6071, 0.0866, 0.5846], ["O", 0.4956, 0.8033, 0.5468], ["Ta", 0.5873, 0.6527, 0.9377], ["N", 0.1091, 0.5401, 0.6558], ["O", 0.8867, 0.9456, 0.6134], ["O", 0.5319, 0.4666, 0.7467], ["O", 0.9089, 0.7865, 0.9011], ["Ta", 0.7786, 0.2936, 0.6648], ["Ta", 0.0773, 0.7806, 0.5162], ["O", 0.9209, 0.5617, 0.5928], ["O", 0.6992, 0.746, 0.9182], ["Ta", 0.5149, 0.2731, 0.5093]]}, "structure_after_r2scan": {"lattice_angstrom": [[12.219, 0.0, 0.0], [0.0, 12.219, 0.0], [0.0, 0.0, 33.754]], "sites_fractional": [["In", 0.0117, 0.0044, 0.4527], ["In", 0.2781, 0.2736, 0.4589], ["In", 0.9999, 0.5076, 0.4559], ["In", 0.2864, 0.786, 0.4448], ["In", 0.4866, 0.0042, 0.4456], ["In", 0.7155, 0.2172, 0.4554], ["In", 0.5265, 0.4995, 0.4635], ["In", 0.7137, 0.7261, 0.4467], ["As", 0.126, 0.3778, 0.4115], ["As", 0.3624, 0.1361, 0.4047], ["As", 0.1302, 0.8823, 0.4042], ["As", 0.3827, 0.6148, 0.4133], ["As", 0.6325, 0.3761, 0.4094], ["As", 0.868, 0.1195, 0.4116], ["As", 0.6167, 0.8766, 0.403], ["As", 0.8721, 0.6264, 0.4083], ["In", 0.9995, 0.2515, 0.3648], ["In", 0.2525, 0.005, 0.3593], ["In", 0.9991, 0.7503, 0.3626], ["In", 0.2499, 0.5013, 0.364], ["In", 0.5019, 0.2546, 0.3633], ["In", 0.7494, 0.9976, 0.3613], ["In", 0.4938, 0.7432, 0.3619], ["In", 0.7521, 0.4996, 0.3621], ["As", 0.125, 0.125, 0.3167], ["As", 0.375, 0.375, 0.3167], ["As", 0.125, 0.625, 0.3167], ["As", 0.375, 0.875, 0.3167], ["As", 0.625, 0.125, 0.3167], ["As", 0.875, 0.375, 0.3167], ["As", 0.625, 0.625, 0.3167], ["As", 0.875, 0.875, 0.3167], ["In", 0.0, 0.0, 0.2715], ["In", 0.25, 0.25, 0.2715], ["In", 0.0, 0.5, 0.2715], ["In", 0.25, 0.75, 0.2715], ["In", 0.5, 0.0, 0.2715], ["In", 0.75, 0.25, 0.2715], ["In", 0.5, 0.5, 0.2715], ["In", 0.75, 0.75, 0.2715], ["As", 0.125, 0.375, 0.2262], ["As", 0.375, 0.125, 0.2262], ["As", 0.125, 0.875, 0.2262], ["As", 0.375, 0.625, 0.2262], ["As", 0.625, 0.375, 0.2262], ["As", 0.875, 0.125, 0.2262], ["As", 0.625, 0.875, 0.2262], ["As", 0.875, 0.625, 0.2262], ["In", 0.0, 0.25, 0.181], ["In", 0.25, 0.0, 0.181], ["In", 0.0, 0.75, 0.181], ["In", 0.25, 0.5, 0.181], ["In", 0.5, 0.25, 0.181], ["In", 0.75, 0.0, 0.181], ["In", 0.5, 0.75, 0.181], ["In", 0.75, 0.5, 0.181], ["As", 0.125, 0.125, 0.1357], ["As", 0.375, 0.375, 0.1357], ["As", 0.125, 0.625, 0.1357], ["As", 0.375, 0.875, 0.1357], ["As", 0.625, 0.125, 0.1357], ["As", 0.875, 0.375, 0.1357], ["As", 0.625, 0.625, 0.1357], ["As", 0.875, 0.875, 0.1357], ["In", 0.0037, 0.0002, 0.0906], ["In", 0.2493, 0.2515, 0.0872], ["In", 0.0223, 0.4811, 0.0891], ["In", 0.2464, 0.7488, 0.0895], ["In", 0.5006, 0.0002, 0.0917], ["In", 0.7524, 0.2501, 0.0903], ["In", 0.501, 0.4978, 0.0888], ["In", 0.7453, 0.7516, 0.0927], ["As", 0.127, 0.3561, 0.0324], ["As", 0.3797, 0.1195, 0.0439], ["As", 0.1175, 0.8702, 0.0449], ["As", 0.3671, 0.6159, 0.0416], ["As", 0.627, 0.3675, 0.0444], ["As", 0.8906, 0.1363, 0.0449], ["As", 0.6231, 0.8761, 0.0462], ["As", 0.8838, 0.621, 0.0576], ["In", 0.0004, 0.1933, 0.9779], ["In", 0.2381, 0.0031, 0.0024], ["In", 0.9621, 0.751, 0.0043], ["In", 0.2954, 0.4531, 0.9928], ["In", 0.5239, 0.2201, 0.9989], ["In", 0.7713, 0.9929, 0.0079], ["In", 0.4646, 0.7804, 0.007], ["In", 0.7644, 0.5091, 0.0097], ["O", 0.7195, 0.3191, 0.7844], ["Ta", 0.54, 0.8117, 0.8229], ["O", 0.1473, 0.0332, 0.8092], ["O", 0.1059, 0.3696, 0.8948], ["O", 0.2147, 0.8022, 0.5032], ["Ta", 0.2572, 0.5582, 0.6829], ["O", 0.4651, 0.2173, 0.5632], ["O", 0.4663, 0.8496, 0.6252], ["Ta", 0.8949, 0.6038, 0.7565], ["O", 0.7466, 0.4265, 0.5606], ["O", 0.6491, 0.3392, 0.9019], ["N", 0.8677, 0.8739, 0.9777], ["Ta", 0.0863, 0.2288, 0.5281], ["O", 0.4958, 0.2834, 0.6984], ["O", 0.4876, 0.7477, 0.9441], ["O", 0.9284, 0.2841, 0.9266], ["Ta", 0.0541, 0.9526, 0.8447], ["O", 0.0813, 0.628, 0.884], ["Ta", 0.9956, 0.1656, 0.7272], ["Ta", 0.8851, 0.9147, 0.7552], ["Ta", 0.3658, 0.8742, 0.5315], ["Ta", 0.2148, 0.305, 0.73], ["O", 0.2499, 0.4555, 0.7282], ["Ta", 0.8452, 0.5517, 0.5495], ["O", 0.878, 0.6155, 0.9657], ["O", 0.7929, 0.3882, 0.9678], ["O", 0.2662, 0.2332, 0.7744], ["O", 0.8888, 0.4624, 0.7816], ["Ta", 0.7976, 0.2581, 0.5555], ["O", 0.6549, 0.9346, 0.6425], ["Ta", 0.2531, 0.4154, 0.8858], ["Ta", 0.3287, 0.119, 0.5607], ["O", 0.5106, 0.9685, 0.9174], ["O", 0.5121, 0.5148, 0.9246], ["Ta", 0.4942, 0.035, 0.7698], ["O", 0.9812, 0.0059, 0.728], ["O", 0.2646, 0.6958, 0.7984], ["O", 0.4445, 0.9901, 0.561], ["O", 0.3581, 0.8927, 0.9747], ["O", 0.7163, 0.5312, 0.9169], ["O", 0.8875, 0.4033, 0.6589], ["O", 0.2716, 0.4872, 0.9321], ["Ta", 0.2459, 0.0589, 0.7667], ["O", 0.9863, 0.8757, 0.4912], ["Ta", 0.5379, 0.4361, 0.6742], ["O", 0.324, 0.6619, 0.6436], ["Ta", 0.6324, 0.2826, 0.7413], ["O", 0.0779, 0.1185, 0.4911], ["Ta", 0.6141, 0.0732, 0.9202], ["O", 0.0239, 0.3176, 0.8232], ["O", 0.2598, 0.7711, 0.9131], ["N", 0.3809, 0.0763, 0.7238], ["O", 0.8386, 0.6973, 0.5314], ["N", 0.5766, 0.4101, 0.622], ["O", 0.5582, 0.1407, 0.4732], ["O", 0.9525, 0.6898, 0.6481], ["O", 0.0676, 0.6393, 0.4859], ["O", 0.4818, 0.5919, 0.5856], ["O", 0.7775, 0.0967, 0.6468], ["O", 0.4096, 0.3798, 0.874], ["Ta", 0.4098, 0.7178, 0.6039], ["Ta", 0.1357, 0.6541, 0.8306], ["Ta", 0.6841, 0.027, 0.6903], ["N", 0.0766, 0.1241, 0.8764], ["O", 0.8912, 0.9749, 0.8619], ["N", 0.7171, 0.1772, 0.7121], ["O", 0.5712, 0.6767, 0.7993], ["Ta", 0.8469, 0.636, 0.9142], ["O", 0.2966, 0.99, 0.9027], ["Ta", 0.4021, 0.1628, 0.6792], ["O", 0.0641, 0.3152, 0.7298], ["O", 0.8451, 0.2919, 0.8592], ["O", 0.0565, 0.7643, 0.5694], ["Ta", 0.5953, 0.4856, 0.5744], ["O", 0.1619, 0.335, 0.5015], ["N", 0.6841, 0.2552, 0.5154], ["O", 0.8937, 0.7618, 0.7504], ["O", 0.8931, 0.4974, 0.8908], ["N", 0.1227, 0.8094, 0.848], ["Ta", 0.0104, 0.8115, 0.6209], ["O", 0.5808, 0.9737, 0.7285], ["O", 0.4313, 0.347, 0.4734], ["Ta", 0.7368, 0.975, 0.8455], ["O", 0.3532, 0.17, 0.5069], ["Ta", 0.9757, 0.5326, 0.651], ["O", 0.5473, 0.1782, 0.7709], ["O", 0.6872, 0.8289, 0.8463], ["O", 0.376, 0.0948, 0.6223], ["O", 0.7841, 0.9809, 0.7919], ["O", 0.4492, 0.8035, 0.8671], ["O", 0.2767, 0.2561, 0.6807], ["O", 0.6247, 0.6257, 0.4863], ["Ta", 0.2056, 0.1162, 0.9102], ["O", 0.7243, 0.8632, 0.5735], ["O", 0.5794, 0.9713, 0.8147], ["O", 0.5363, 0.4154, 0.5295], ["O", 0.2236, 0.5184, 0.8455], ["N", 0.3987, 0.8857, 0.4771], ["O", 0.3892, 0.4741, 0.6699], ["O", 0.9816, 0.9063, 0.7998], ["O", 0.2328, 0.6845, 0.7159], ["Ta", 0.8738, 0.3194, 0.8017], ["Ta", 0.3821, 0.8626, 0.9177], ["O", 0.6588, 0.0927, 0.9746], ["O", 0.2573, 0.9897, 0.5424], ["O", 0.4448, 0.8531, 0.7793], ["O", 0.6656, 0.1042, 0.867], ["O", 0.0216, 0.6295, 0.796], ["Ta", 0.5806, 0.5937, 0.7464], ["O", 0.9315, 0.2033, 0.6791], ["O", 0.589, 0.5799, 0.6895], ["O", 0.9466, 0.5626, 0.7091], ["O", 0.7375, 0.6063, 0.7524], ["O", 0.1244, 0.86, 0.6457], ["Ta", 0.8909, 0.937, 0.927], ["O", 0.0553, 0.9242, 0.9093], ["O", 0.274, 0.2491, 0.9008], ["O", 0.7002, 0.8373, 0.493], ["N", 0.907, 0.1958, 0.7709], ["N", 0.9439, 0.2811, 0.5403], ["Ta", 0.101, 0.7657, 0.9102], ["O", 0.7862, 0.9286, 0.7104], ["O", 0.1525, 0.1281, 0.7268], ["O", 0.8245, 0.0997, 0.5644], ["O", 0.3671, 0.0509, 0.8021], ["N", 0.1578, 0.1181, 0.9637], ["O", 0.0846, 0.7292, 0.9626], ["Ta", 0.7727, 0.9986, 0.601], ["O", 0.7366, 0.9604, 0.9114], ["O", 0.6907, 0.616, 0.5694], ["O", 0.5427, 0.0921, 0.6627], ["O", 0.1925, 0.1905, 0.5693], ["Ta", 0.319, 0.7624, 0.7539], ["O", 0.7649, 0.2736, 0.6113], ["Ta", 0.7976, 0.3854, 0.9134], ["O", 0.9098, 0.0754, 0.9458], ["Ta", 0.4995, 0.361, 0.9173], ["Ta", 0.6713, 0.7616, 0.5383], ["O", 0.5184, 0.1982, 0.9317], ["O", 0.4309, 0.3552, 0.9702], ["O", 0.2514, 0.9039, 0.7507], ["Ta", 0.5177, 0.9984, 0.6153], ["O", 0.8996, 0.4884, 0.5043], ["O", 0.4429, 0.6711, 0.7379], ["O", 0.3066, 0.7597, 0.5673], ["O", 0.6901, 0.3721, 0.6934], ["Ta", 0.0077, 0.2665, 0.8754], ["O", 0.6353, 0.6178, 0.9903], ["O", 0.6256, 0.0606, 0.585], ["O", 0.5131, 0.7877, 0.5477], ["Ta", 0.6015, 0.6367, 0.9385], ["N", 0.1278, 0.5159, 0.6561], ["O", 0.9066, 0.9256, 0.6159], ["O", 0.5523, 0.4453, 0.7489], ["O", 0.9251, 0.7699, 0.9035], ["Ta", 0.7968, 0.2717, 0.6649], ["Ta", 0.0686, 0.7672, 0.5138], ["O", 0.941, 0.5373, 0.5928], ["O", 0.714, 0.7258, 0.9166], ["Ta", 0.5124, 0.2547, 0.5125]]}, "definitions": "The barrier for holes is the channel's valence edge less the insulator's, and that for electrons is the insulator's conduction edge less the channel's. By our own rule, the glass's valence edge passes over one filled level for every 20 anions, which in oxides usually puts it 0.2 to 0.7 eV under the highest, and with nitrogen can put it further. Its conduction edge passes over up to as many empty levels that are spread over fewer than ten atoms.", "run_times": ["r²SCAN and HSE06 on the channel's crystal in our DFT code (8 atoms): 52 s on 16 vCPUs (AMD EPYC).", "melt, quench and vibrations of the glass with PET-MAD, 6 runs (98 atoms): 808 to 2,066 s each on 4 vCPUs (AMD EPYC, Intel Xeon).", "r²SCAN relaxation of the glass in our DFT code, 6 runs (98 atoms): 106 to 384 s each on 16 vCPUs (AMD EPYC).", "levels of the glass in our DFT code, once with HSE06 and twice with dielectric-dependent PBE0, 6 runs (98 atoms): 179 to 394 s each on 16 vCPUs (AMD EPYC).", "melt and quench of the insulator on the channel with PET-MAD, 10 runs (248 atoms): 438 to 1,393 s each on 16 vCPUs (AMD EPYC, Intel Xeon).", "r²SCAN relaxation of the stack in our DFT code, 10 runs (248 atoms): 301 to 1,187 s each on 16 vCPUs (AMD EPYC, Intel Xeon)."]}